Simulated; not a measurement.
{"formula": "ScInCrF6", "space_group": "C2", "property": "dielectric response", "method": {"name": "r²SCAN+U (U = 1 eV on Cr) finite displacements for the vibrations and the Born charges, by forces and Berry phases, and HSE06 perturbation theory for the electronic permittivity, at 0 K, in its magnetic order", "program": "dft", "known_error": "In our tests of this method on magnetic insulators in which HSE06 gave a value, most of them with a U, the electronic permittivity was typically 5% from the measured one (12 crystals, whose mean errors reached 10%), and the static one typically 7% (15, many measured at room temperature, whose mean errors reached 21%)."}, "notes": ["Perturbation theory here doesn't take r²SCAN with spin, so the electronic permittivity is HSE06's, on the same structure.", "The indices and the reflectance, at normal incidence, hold well below the gap and above the vibrations, and the polarisability is by Clausius and Mossotti's relation. A single permittivity is a mean over directions, and the single index and the reflectance follow from the mean electronic permittivity. The principal indices are listed lowest first, and the birefringence is their spread.", "Tensors have x along a and y in the plane of a and b, and a Born tensor is that of the atom at its site's listed position, with a row for each direction of the field. An element's sites are numbered in the structure's order.", "The listed frequencies are harmonic, at Γ and transverse, with each degenerate set given once. Stability away from Γ wasn't calculated.", "The static permittivity is for a cell that keeps its shape, so it leaves out any part from a piezoelectric strain.", "The remaining notes are on the crystal's structure and ground state.", "In our tests on five chlorides and bromides, the gap in r²SCAN with a U was up to 1.5 eV too narrow. We have tested no fluoride, whose gap may be several eV too narrow.", "r²SCAN+U can choose the wrong magnetic order, or give one to a crystal that really has none."], "caution": "The crystal's structure or ground state is in some doubt; see the notes after the results.", "structure": {"cell": {"a": 5.813, "b": 9.477, "c": 5.778, "beta": 91.19}, "sites": [["Sc", "2a", 0, 0, 0], ["In", "2b", 0, 0.6815, 0.5], ["Cr", "2a", 0, 0.3354, 0], ["F", "4c", 0.1276, 0.1732, 0.1802], ["F", "4c", 0.1447, 0.8662, 0.2223], ["F", "4c", 0.1945, 0.4795, 0.1631]], "relaxed_in": "r²SCAN+U (U = 1 eV on Cr)", "starting_structure": "a calculated one from the Alexandria database"}, "values": {"static_permittivity": 10.6, "electronic_permittivity": 2.43, "ionic_permittivity": 8.17, "refractive_index": 1.56, "principal_refractive_indices": [1.553, 1.56, 1.566], "birefringence": 0.014, "reflectance_below_the_gap": 0.048, "electronic_polarisability_Å3_per_formula_unit": 12.3, "static_permittivity_tensor": [[9.74, 0, -1.43], [0, 8.29, 0], [-1.43, 0, 13.8]], "electronic_permittivity_tensor": [[2.43, 0, 0], [0, 2.45, 0], [0, 0, 2.41]], "born_charges_e": [{"site": "Sc", "mean": 3.63, "tensor": [[3.79, 0, 0.01], [0, 3.86, 0], [0.2, 0, 3.24]]}, {"site": "In", "mean": 1.74, "tensor": [[1.36, 0, -0.01], [0, 1.72, 0], [-0.06, 0, 2.15]]}, {"site": "Cr", "mean": 2.18, "tensor": [[2.32, 0, 0.23], [0, 2.53, 0], [0.14, 0, 1.7]]}, {"site": "F1", "mean": -1.22, "tensor": [[-1.06, -0.08, -0.52], [-0.05, -1.51, -0.06], [-0.54, -0.04, -1.1]]}, {"site": "F2", "mean": -1.34, "tensor": [[-1.12, 0.04, 0.15], [0.08, -1.45, 0.78], [0.12, 0.81, -1.44]]}, {"site": "F3", "mean": -1.22, "tensor": [[-1.56, -0.25, 0.26], [-0.17, -1.1, -0.38], [0.28, -0.33, -1.01]]}], "infrared_active_frequencies_cm-1": [56, 67, 68, 78, 93, 103, 135, 142, 157, 178, 186, 222, 256, 263, 313, 338, 340, 409, 411, 431, 443, 455, 457, 495], "permittivity_that_each_adds": [1.63, 1.57, 1.05, 0.04, 1.45, 0.05, 0.17, 0.02, 0.12, 0.46, 0.04, 0.1, 0.06, 0.0, 0.03, 0.05, 0.05, 0.35, 0.31, 0.13, 0.11, 0.02, 0.31, 0.06], "other_optical_frequencies_cm-1": [], "highest_polar_longitudinal_frequency_cm-1": 570}, "ground_state": {"method": "r²SCAN+U", "program": "dft", "energy_above_hull_meV_per_atom": 119, "magnetic_order": "ferromagnetic", "kind_of_order_is_decided_in_this_method": false}, "notes_on_the_results": {"notes": ["Of the 8.17 that the ions add to the mean permittivity, 1.63 comes from the vibration at 56 cm⁻¹ (kinetic energy 63% In, 21% F and 11% Cr), 1.57 from that at 67 cm⁻¹ (61% In and 26% F) and 1.45 from that at 93 cm⁻¹ (87% F). The polar vibrations' mean frequency, weighted by what each adds and taken over inverse squares, is 79 cm⁻¹.", "The lowest optical vibration's kinetic energy is 63% In, 21% F and 11% Cr, and the highest one's 88% F and 11% Sc.", "For comparison, the crystal was relaxed again and calculated wholly in PBEsol, with a U of 2.8 eV on Cr. Its volume there is 1.0% smaller. Its gap on the k-mesh is then 2.69 eV. That gives a mean electronic permittivity of 2.68 and a static one of 10.6, with the lowest vibration at 58 cm⁻¹. That relaxation, and any run in PBEsol with phonons or Berry phases, count in this record's times, but not in its values.", "The remaining notes are on the crystal's structure and ground state.", "The magnetic order is undecided, since the lowest states are too close to rank with confidence."]}, "run_times": {"this_property": ["r²SCAN+U finite-difference Γ-point phonons with their ground state (9 atoms, 90 k-points, spin-polarised): 4.3 min on 16 vCPUs (Intel Xeon).", "r²SCAN+U single point with Berry-phase polarisation, 7 runs (9 atoms, 180 k-points, spin-polarised): 32 to 38 s each on 4 vCPUs (Intel Xeon), summing to 4.0 min.", "r²SCAN+U single point with Berry-phase polarisation, 24 runs (9 atoms, 180 k-points, spin-polarised): 14 to 34 s each on 16 vCPUs, summing to 9.2 min.", "HSE06 single point (9 atoms, 36 k-points, spin-polarised): 2.1 min on 16 vCPUs (Intel Xeon).", "HSE06 DFPT permittivity and Born charges with their ground state (9 atoms, 36 k-points, further k-points of its own for the field's response, spin-polarised): 4.9 min on 16 vCPUs (Intel Xeon).", "PBEsol+U single point, 4 runs (9 atoms, spin-polarised): from 8 s (32 k-points, light settings) to 14 s (60 k-points) on 4 vCPUs (Intel Xeon), summing to 42 s.", "PBEsol+U search for the lowest filling of the orbitals, 2 runs (9 atoms, 3×3×3 k-mesh, spin-polarised, light settings): 8 to 16 s each on 4 vCPUs (Intel Xeon).", "PBEsol+U relaxation (9 atoms, 60 k-points, spin-polarised, 7 steps): 32 s on 4 vCPUs (Intel Xeon).", "PBEsol+U relaxation (9 atoms, 240 k-points, spin-polarised, 2 steps): 13 s on 16 vCPUs (Intel Xeon).", "PBEsol+U single point with band energies (9 atoms, 240 k-points, bands at 114 k-points, spin-polarised): 27 s on 16 vCPUs (Intel Xeon).", "PBEsol+U single point with band energies, 2 runs (9 atoms, 240 k-points, spin-polarised): 33 s (bands at 25 k-points) and 39 s (bands at 43 k-points) on 4 vCPUs (Intel Xeon).", "PBEsol+U DFPT Γ-point phonons, permittivity and Born charges with their ground state (9 atoms, 90 k-points, further k-points of its own for the field's response, spin-polarised): 43 s on 16 vCPUs (AMD EPYC).", "Together these used 6.3 vCPU-hours."]}}